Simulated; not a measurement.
{"formula": "Mg2IrGa", "space_group": "P6_3/mmc", "property": "Bader charges", "method": {"name": "r²SCAN, with Bader's analysis of the density", "program": "our DFT code", "known_error": "In our tests on over 100 crystals, our DFT code's and VASP's mean charges of an element differed by 0.01 e in the median, and by about 0.3 e at most, in perchlorates, where our DFT code's match a calculation with all the electrons."}, "notes": ["A Bader charge is not an oxidation state: in a salt it's usually smaller, and in an alloy it also counts how the atoms share the space.", "Our own script averages the atoms' charges, and gives any maximum of the density on a bond between two like atoms of a non-metal or metalloid to those atoms.", "Electrons between the atoms, as in an electride, count as an atom's unless the density has a maximum there.", "The values leave out spin–orbit coupling."], "structure": {"cell": {"a": 4.336, "c": 8.536}, "sites": [["Mg", "4f", "1/3", "2/3", 0.5823], ["Ir", "2c", "1/3", "2/3", 0.25], ["Ga", "2b", 0, 0, 0.25]], "relaxed_in": "r²SCAN", "starting_structure": "a calculated one from the Alexandria database"}, "values": {"mean_charges_e": {"Mg": 1.54, "Ir": -3.09, "Ga": 0.01}, "mean_basin_volumes_Å3": {"Mg": 6.4, "Ir": 38.0, "Ga": 18.7}}, "ground_state": {"method": "r²SCAN", "program": "our DFT code", "energy_above_hull_meV_per_atom": 0, "magnetic_order": "none"}, "run_times": {"this_property": ["Our DFT code, r²SCAN single point with Bader charges (8 atoms, 864 k-points): 17 s on 4 vCPUs (AMD EPYC)."]}}